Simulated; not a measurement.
{"formula": "BaCaSe2", "space_group": "R3m", "property": "spin–orbit splittings at the band edges", "method": {"name": "r²SCAN with spin–orbit coupling", "program": "dft", "known_error": "In our tests on 11 semiconductors with no atom heavier than tellurium, r²SCAN's split-off energies were typically 5% under the measured ones (in Carrier and Wei, arXiv:cond-mat/0403409), while its gaps are usually too narrow, and its spin splittings have had only one test against measurement (Sakano et al., arXiv:1205.3005)."}, "notes": ["The bands, and so the gap, were made self-consistent with spin–orbit coupling, with no atom moved.", "Coordinates of k are in the reciprocal axes of the conventional cell.", "The remaining notes are on the crystal's structure and ground state.", "The gap in r²SCAN+rVV10 is typically 20 to 30% too narrow, by our tests."], "caution": "Some of these results are doubtful; see the notes after them.", "values": {"r²SCAN_gap_without_the_coupling_eV": 2.36, "r²SCAN_gap_with_the_coupling_eV": 2.3, "valence_top_at": "Γ", "conduction_bottom_at": "zone-boundary point k = (0, 0.5, 1)", "valence_spin_splitting_meV": 0, "valence_spin_splitting_coefficient_α_eV_Å": "under 0.05", "conduction_spin_splitting_meV": 0, "conduction_spin_splitting_coefficient_α_eV_Å": "under 0.05"}, "structure": {"cell": {"a": 4.322, "c": 22.647}, "sites": [["Ba", "3a", 0, 0, 0], ["Ca", "3a", 0, 0, 0.1694], ["Se", "3a", 0, 0, 0.5757], ["Se", "3a", 0, 0, 0.7608]], "relaxed_in": "r²SCAN+rVV10", "starting_structure": "a calculated one from the Alexandria database"}, "ground_state": {"method": "r²SCAN+rVV10", "program": "dft", "energy_above_hull_meV_per_atom": 101, "magnetic_order": "none"}, "notes_on_the_results": {"notes": ["Without the coupling, the valence edge at Γ has three levels within 346 meV. With it, the second pair of levels there lies 295 meV lower than the first, and the third 583 meV lower. The closest fit to one threefold level has a split-off energy of 359 meV. That doesn't count as a value, since levels so far apart may be unrelated, and fit by chance.", "Without the coupling, the conduction edge isn't a threefold level that lies clear of the other bands, so it gets no split-off energy.", "Spins at the valence edge: the band's two branches lie within 1 meV of each other. Near Γ they have no splitting that is linear in k, or one with a coefficient under 0.05 eV Å.", "Spins at the conduction edge: the band's two branches lie within 1 meV of each other. Near the zone-boundary point k = (0, 0.5, 1) they have no splitting that is linear in k, or one with a coefficient under 0.05 eV Å. The fit gives about 0.045, which is too small to be resolved here."]}, "run_times": {"this_property": ["r²SCAN single point, 2 runs (4 atoms): 7 s (81 k-points) and 13 s (392 k-points) on 4 vCPUs (Intel Xeon).", "r²SCAN single point with band energies, 2 runs (4 atoms, 81 k-points): 7 s (bands at 8 k-points) and 14 s (bands at 68 k-points) on 4 vCPUs (Intel Xeon).", "r²SCAN+SOC single point with band energies (4 atoms, 81 k-points, with a search for the band edges over many further k-points): 8 s on 16 vCPUs (Intel Xeon).", "Together these used 4.9 vCPU-minutes."]}}